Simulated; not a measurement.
{"formula": "SmScO3", "space_group": "Pnma", "property": "relaxed structure and ground state", "method": {"name": "r²SCAN+rVV10", "program": "our DFT code", "in_general": "The crystal is relaxed with density functional theory in our DFT code, a plane-wave PAW code, using r²SCAN+rVV10, with spin. That is r²SCAN, a meta-GGA functional, with the nonlocal rVV10 term for dispersion forces. DFT starts from a learned potential's guess (PET-MAD or PET-OMat) where that lies near the starting structure, and from the starting structure too where the guess goes far. A few collinear magnetic orders are tried wherever a moment survives, and the relaxation keeps the starting symmetry unless such an order lowers it. All this is at 0 K, for perfectly ordered crystals, without zero-point energy, spin–orbit coupling or a Hubbard U.", "caveats": ["Holding 4f in the core leaves false steps in formation energy. Beyond La's own error against measurement, our sesquioxides in plain r²SCAN are bound too weakly by 0.4 eV for each Pr, 0.25 for Nd and 0.1 for Sm, and too strongly by up to 0.1 for Tb to Er and 0.2 for Tm.", "The steps are smaller in alloys. The energy above competing phases mostly cancels these steps. A frozen 4f shell overstates the lanthanides' contraction. In our r²SCAN tests against measured cells, insulators' volumes were typically 2% too large with Pr or Nd and 1 to 2% too small with Dy to Tm, against 0.5% too large with Y, La or Lu.", "Our PAW files hold the 4f electrons of Sm in the core, as those of a trivalent ion, so its 4f moments and levels are left out unless a method treats that shell by name."]}, "notes": ["Sm is calculated as trivalent, with its 4f electrons held in the core, so their moment and levels are left out. Its PAW file is pslibrary's, regenerated by Quantum ESPRESSO 7.5's atomic code with an added f projector that was set by agreement with VASP.", "Holding 4f in the core leaves false steps in formation energy. Beyond La's own error against measurement, our sesquioxides in plain r²SCAN are bound too weakly by 0.4 eV for each Pr, 0.25 for Nd and 0.1 for Sm, and too strongly by up to 0.1 for Tb to Er and 0.2 for Tm. Gd's and Lu's, with 4f in the valence, are 0.15 and 0.2 too weak on that scale. The steps are smaller in alloys. The energy above competing phases mostly cancels these steps. A frozen 4f shell overstates the lanthanides' contraction. In our r²SCAN tests against measured cells, insulators' volumes were typically 2% too large with Pr or Nd and 1 to 2% too small with Dy to Tm, against 0.5% too large with Y, La or Lu."], "values": {"volume_Å3_per_atom": 12.57, "density_g_per_cm3": 6.43, "band_gap_eV": 5.0, "least_direct_gap_eV": 5.0, "magnetic_order_without_4f_moments": "none"}, "structure": {"cell": {"a": 5.761, "b": 7.937, "c": 5.499}, "sites": [["Sm", "4c", 0.0605, 0.25, 0.4828], ["Sc", "4a", 0, 0, 0], ["O", "4c", 0.4547, 0.25, 0.6163], ["O", "8d", 0.1969, 0.5608, 0.6947]], "relaxed_in": "r²SCAN+rVV10", "starting_structure": "a measured one from the Crystallography Open Database", "before_relaxation": {"space_group": "Pnma", "cell": {"a": 5.762, "b": 7.967, "c": 5.534}, "sites": [["Sm", "4c", 0.0569, 0.25, 0.4854], ["Sc", "4a", 0, 0, 0], ["O", "4c", 0.4512, 0.25, 0.6118], ["O", "8d", 0.1944, 0.5606, 0.6986]]}}, "measured": ["Measured at an unlisted temperature: a = 5.762 Å, b = 7.967 Å and c = 5.534 Å (Liferovich and Mitchell, Journal of Solid State Chemistry 177, 2188, 2004; COD 1532830). The relaxed volume is 1.0% smaller. In the measured cell, the relaxed fractional coordinates put every atom within 0.04 Å of its measured place."], "notes_on_the_results": {"notes": ["Relaxed SmScO₃: space group Pnma, 20 atoms in the primitive cell, 12.57 Å³ per atom, 6.43 g/cm³", "Neighbours: Sm has 8 O at 2.29 to 2.84 Å [1 more O at 3.35 Å]. Sc has 6 O (2 at 2.08 and 4 at 2.10 Å) [ScO₆ octahedron]. O1 has 2 Sc at 2.10 Å and 2 Sm at 2.29 and 2.39 Å. O2 has 2 Sc at 2.08 and 2.10 Å (144° apart) and 3 Sm (1 at 2.33, 1 at 2.59 and 1 at 2.84 Å). The shortest Sm–Sc distance is 3.22 Å, Sm–Sm 3.85 Å and Sc–Sc 3.97 Å.", "Formation energy: −3.893 eV per atom, from rhombohedral Sm (space group R-3m), hcp Sc (space group P6_3/mmc, ferromagnetic in r²SCAN+rVV10, unlike the real metal; the moments lower it by about 40 meV per atom) and O₂ molecules.", "Magnetism: no moments survive from a start with parallel spins. Sm's 4f moment is left out, since its 4f electrons are held in the core.", "Band gap (r²SCAN+rVV10): 5.00 eV, direct, at Γ."]}, "run_times": {"this_calculation": ["Our DFT code, r²SCAN+rVV10 single point (20 atoms, 36 k-points, spin-polarised): 10 s on 4 vCPUs (AMD EPYC).", "Our DFT code, r²SCAN+rVV10 single point (20 atoms, 150 k-points): 12 s on 16 vCPUs (Intel Xeon).", "Our DFT code, r²SCAN+rVV10 relaxation (20 atoms, 36 k-points, 6 steps): 9 s on 16 vCPUs (Intel Xeon).", "Our DFT code, r²SCAN+rVV10 single point with band energies (20 atoms, 36 k-points, bands at 70 k-points): 6 s on 16 vCPUs (AMD EPYC).", "Our DFT code, r²SCAN+rVV10 single point with band energies (20 atoms, 36 k-points, bands at 5 k-points): 12 s on 4 vCPUs (AMD EPYC).", "Together these used 8.7 vCPU-minutes."]}}